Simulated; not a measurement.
{"formula": "CsLiPuS3", "space_group": "P2_1/m", "property": "magnetic ordering temperature, exchange couplings and magnons", "method": {"name": "r²SCAN+rVV10 fit to collinear orders' energies, with a classical Monte Carlo", "program": "The DFT code and UppASD 6.0.2", "known_error": "Our tests had too few crystals with such spins to give its error."}, "notes": ["These values belong to the calculated collinear order, which may well not be the real one, and another order would have others.", "The couplings are from the energies of collinear orders, with the relaxed crystal held. 12 runs were made, in cells of up to 24 atoms. The k-meshes have 30 to 60 points.", "The Curie–Weiss temperature is much rougher than an ordering temperature, and can have the wrong sign where couplings compete.", "With the same couplings, quantum spins S would have mean-field and Curie–Weiss temperatures (S + 1)/S times as large as these classical ones.", "The remaining notes are on the crystal's structure and ground state.", "A partly filled 5f shell has several states in r²SCAN, and a calculation can end in one that is up to 0.1 eV per atom above the lowest, with another gap and another ranking of the magnetic orders.", "r²SCAN puts the filled 5f levels of plutonium too high and the empty ones too low, so the real gap may be much wider than r²SCAN's.", "r²SCAN+rVV10 can choose the wrong magnetic order, or give one to a crystal that really has none."], "caution": "Some of these results are doubtful; see the notes after them.", "structure": {"cell": {"a": 9.031, "b": 4.129, "c": 9.545, "beta": 110.07}, "sites": [["Cs", "2e", 0.2201, 0.25, 0.2638], ["Li", "2e", 0.0781, 0.25, 0.5976], ["Pu", "2e", 0.6807, 0.25, 0.1516], ["S", "2e", 0.1344, 0.25, 0.8652], ["S", "2e", 0.5211, 0.25, 0.8506], ["S", "2e", 0.8023, 0.25, 0.4413]], "relaxed_in": "r²SCAN+rVV10", "starting_structure": "a calculated one from the Alexandria database"}, "values": {"curie_temperature_K": null}, "ground_state": {"method": "r²SCAN+rVV10", "program": "dft", "energy_above_hull_meV_per_atom": 6, "magnetic_order": "ferromagnetic", "kind_of_order_is_decided_in_this_method": false}, "notes_on_the_results": {"notes": ["Because of the f moments of Pu, none of the figures below is given as a value.", "They are fitted to E = −Σ J e·e over pairs of unit vectors, so a positive J favours parallel spins. There are 4 couplings, out to 7.6 Å, which take in those of longer bonds. Of the couplings, 1 is too small to tell from none, and taken as none. The fit has no separate term for one bond within that reach, at 7.13 Å, so its coupling is either missing or taken in by others. The model lacks a coupling between spins two steps apart along a row of neighbours, at 8.3 Å, which no order in a merely doubled cell can show. The fit misses the energies by 0.04 meV per spin, where those energies span 24 meV per spin. The spins are Pu 4.0 μB, by the orders' net moments. Spin–orbit coupling is left out, and the functional describes the f moments of Pu badly, so what follows may be far from the truth.", "The chief couplings in meV, each with the first atom's number of such neighbours: Pu–Pu +11.5 (2 at 4.10 Å), +2.5 (2 at 4.13 Å), +0.41 (2 at 7.45 Å).", "All of one atom's couplings add up to: Pu +28.8 meV.", "In the model this order is stable against every small turn, so no spiral, canting or other order lies lower. But the coupling that the model lacks, two steps along a row, can turn such an order into a spiral, and usually lowers the ordering temperature. So a spiral isn't ruled out for the crystal.", "In a classical Monte Carlo (UppASD) it orders at 22 K, against 111 K in mean field. In one direction its order has next to no stiffness, since its layers or chains are hardly coupled or since couplings cancel, and a lone layer or chain of such spins never quite orders. So the Monte Carlo's figure is only an estimate: the temperature at which the order spreads across the finite sample that was simulated, or across one of its layers. Whether and where the real crystal orders would depend on its anisotropy and on quantum fluctuations, which are left out. The Curie–Weiss temperature is +111 K for these classical spins.", "Magnons, by UppASD's linear spin-wave theory without anisotropy: their band is 24 meV wide, and some spins twist almost freely, at least in one direction, so no stiffness is given for the long waves.", "The remaining notes are on the crystal's structure and ground state.", "The ground state's moments on plutonium are the spins alone, without the orbital moments that spin–orbit coupling brings. The real moments on plutonium, and their order, may be quite different, or they may vanish.", "The magnetic order is undecided, since the lowest states are too close to rank with confidence."]}, "run_times": {"this_property": ["r²SCAN+rVV10 single point, 12 runs (spin-polarised): from 29 s (12 atoms, 60 k-points) to 2.3 min (24 atoms, 30 k-points) on 16 vCPUs, summing to 18 min.", "UppASD, classical Heisenberg Monte Carlo temperature scan with the model's ground state and spin waves (2 spins and 6 couplings per cell, supercells of some thousands of spins): 22 s on 16 vCPUs (Intel Xeon).", "Together these used 4.9 vCPU-hours."]}}